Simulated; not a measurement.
{"formula": "ZrNi4In", "space_group": "F-43m", "property": "surface energy and work function", "of": {"face": "(1 1 1)", "terminations": ["In, with Ni at 0.49 Å beneath it as cut", "3 Ni, with Zr at 1.49 Å beneath it as cut"]}, "method": {"name": "r²SCAN on a slab", "program": "dft", "known_error": "In our r²SCAN tests on four faces of Fe and Ni, work functions were 0.25 to 1.0 eV too low, and Fe's mean surface energy matched measurement; other magnets' are untested."}, "notes": ["Those differ slightly, which adds to the error of any difference between the runs, and can by itself fail a check.", "The slab was started in the crystal's magnetic order, and no other was tried at the face.", "The surface stress is rough: in our test on one face of a metal, it went from 0.8 to 1.9 N/m with the mesh and the thickness.", "The cut breaks 29.4 Ni–In (2.84 Å), 14.7 Ni–Ni (2.42 Å), 14.7 Zr–Ni (2.85 Å) and 4.9 Zr–In (2.97 Å) bonds per nm², for the two new faces together.", "The slab's two sides differ, so its energy and stress are their means, and any pair of numbers is in the order of the terminations.", "The slab is bare and stoichiometric. A learned potential (PET-OMat) chose its cut and starting positions, from which r²SCAN relaxed it, with its middle held. A reconstruction may have been missed, and no other thickness was tried."], "caution": "The crystal's structure or ground state is in some doubt; see the notes after the results.", "values": {"mean_surface_energy_J_per_m2": 1.83, "work_function_eV": [4.6, 4.82], "mean_tensile_surface_stress_averaged_over_directions_N_per_m": 2.1, "outer_atoms_move_out_from_slab_middle_A": [{"In": 0.07}, {"Ni": -0.12}]}, "structure": {"cell": {"a": 6.861}, "sites": [["Zr", "4a", 0, 0, 0], ["Ni", "16e", 0.6248, 0.6248, 0.6248], ["In", "4c", 0.25, 0.25, 0.25]], "relaxed_in": "r²SCAN", "starting_structure": "a calculated one from the Materials Project", "slab": {"atoms": 18, "thickness_A": 11.9, "surface_cell": {"a": 4.85, "b": 4.85, "gamma": 120.0}}}, "ground_state": {"method": "r²SCAN", "program": "dft", "energy_above_hull_meV_per_atom": 0, "magnetic_order": "ferromagnetic", "kind_of_order_is_decided_in_this_method": false}, "notes_on_the_results": {"notes": ["Another cut of this face gives 1.99 J/m², as the mean of its two sides.", "The remaining notes are on the crystal's structure and ground state.", "The magnetic order is undecided, since the lowest states are too close to rank with confidence. DFT often gives a metal weak moments that the real one lacks, so this one's may not be real."]}, "run_times": {"this_property": ["The learned potential PET-OMat, first guess at the structure, which DFT may not use (6 atoms): 10 s on 4 vCPUs (AMD EPYC).", "The learned potential PET-OMat, screening and relaxations of candidate slabs, 3 runs (at most 96 atoms): from 49 s (1 face) to 2.6 min (7 faces) on 16 vCPUs (AMD EPYC), summing to 4.3 min.", "r²SCAN relaxation in a fixed cell, 5 runs (spin-polarised, cell with vacuum): from 36 s (18 atoms, 64 k-points, 4 steps) to 3.0 min (30 atoms, 48 k-points, 5 steps) on 16 vCPUs (AMD EPYC), summing to 11 min.", "r²SCAN single point, 11 runs (spin-polarised): from 36 s (18 atoms, 144 k-points, cell with vacuum) to 6.8 min (12 atoms, 1,428 k-points) on 16 vCPUs (AMD EPYC), summing to 36 min.", "r²SCAN single point, 2 runs (6 atoms, 2,448 k-points, spin-polarised): 23 to 26 min each on 4 vCPUs (AMD EPYC).", "Together these used 17 vCPU-hours.", "These runs were for 5 cuts of its faces together."]}}